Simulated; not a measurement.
{"material": "amorphous Zr₀.₇Al₀.₃O₁.₈₅ on monolayer WS₂", "family": "amorphous insulators on monolayer channels", "design": {"channel": "WS2", "host": "Zr", "guest": "Al", "share": 0.3, "nitrogen": 0}, "what": "one periodic stack of amorphous Zr₀.₇Al₀.₃O₁.₈₅ and monolayer WS₂, with two interfaces", "formula": "Al12W12Zr28H8O78S24", "method": "A stack is periodic, with one perfect trigonal prismatic sheet of 12 formula units between the two faces of a film of the insulator. The film was melted and quenched alone by the learned potential PET-MAD, with every mass set to 25 u, and four hydrogens on each face, which extra anions balance (two H₂O in an oxide). Restraints kept it within 21 Å, the anions apart, and each hydrogen on an anion near its face. That potential, with D3's dispersion, laid the sheet on the film and set the stack's height. Then r²SCAN+rVV10 relaxed its atoms for up to about eight steps at Γ, and r²SCAN at one other k-point lined up the sheet and the film's middle by the potentials at their atoms. The insulator's edges are medians over 6 cells of the glass alone, which PET-MAD quenched and r²SCAN relaxed. They are from PBE0 with 1/ε∞ of exact exchange, in one snapshot of PET-MAD's zero-point and 300 K vibrations. The sheet is cut from the 2H crystal, as r²SCAN+rVV10 relaxes that. Its edges are the free sheet's in HSE06, each moved as spin–orbit coupling moves r²SCAN's. The code is our DFT code, but for the crystal, the spin–orbit shifts and the glass's ε∞, which are VASP's.", "check_against_measurements": {"summary": "This method failed its check, against 20 barriers for holes by photoemission on MoS₂ and WS₂ of one or more layers. A change of insulator was 1.31 eV off (root mean square), where 0.5 was allowed and predicting no change gives 1.28. The values were 1.0 eV off, and the worst, one each of TiO₂ and ZnO, 2.5 eV. Three changes of channel on silica were 0.95 eV off, against 0.57. Six conduction edges by internal photoemission were from 0.4 eV too low to 1.4 eV too high. These figures are from before hydrogen was tethered to the anions in the melt. The channel's gap, which the barrier for electrons subtracts, is unchecked, as are the density, the permittivity and the bonds.", "properties": {}}, "caveats": ["The barriers rest on the dipoles of the film's faces, which the potential and the assumed amount of hydrogen set, and the standard errors leave that out. The potential feels no long-range field, and nothing keeps a film unpolarised. So a stack's barriers are for the film's middle, between faces whose own can differ by 2 eV. An insulator that is grown on a sheet may meet it quite differently, and its screening of the sheet's gap isn't included.", "A stack has a gap if r²SCAN gives it over 0.3 eV at its one k-point. The others are averaged in, and the mean is unsound if they are the majority.", "By our own rule, a cell is partly crystallised if its cations' strongest Bragg peak is over half a perfect crystal's. Glassy ones have 0.15 to 0.4 of it, and some lie between.", "The hybrid's gaps of these glasses can miss those of real films by about 2 eV either way. Silica's is 9.9 eV against a measured 8.9 (Afanas'ev and Stesmans, 2000).", "The quick quench leaves defects in some films, such as molecules of water, or silicon with under four anions."], "against_photoemission": "This very pair wasn't compared. In the check's ZrO₂ on monolayer WS₂, the barrier for holes is 0.57 eV below one group's measured value. This design may miss by another amount.", "this_stack": {"electron_barrier_ev": 1.774, "hole_barrier_ev": 2.167, "r2scan_gap_at_one_k_point_ev": 2.48}, "mean_of_all_stacks": {"electron_barrier_ev": 1.855, "hole_barrier_ev": 2.085, "percent_with_a_gap": 100.0}, "partly_crystallised": false, "strongest_bragg_peak_of_the_cations": 0.181, "closest_pair_across_without_hydrogen": {"atoms": "S–O", "angstrom": 3.11}, "hydrogens_on_no_anion": 0, "oxygens_with_two_or_more_hydrogens": 1, "quench_ps": 13.8, "structure_from_learned_potential": {"lattice_angstrom": [[10.97, 0.0, 0.0], [-5.485, 9.5, 0.0], [0.0, 0.0, 25.566]], "sites_fractional": [["W", 0.1658, 0.6622, 0.0554], ["S", 0.8315, 0.3278, 0.9944], ["S", 0.8332, 0.3298, 0.1166], ["W", 0.3319, 0.9943, 0.0553], ["S", 0.9996, 0.6616, 0.9936], ["S", 0.9992, 0.6634, 0.116], ["W", 0.1651, 0.1615, 0.0542], ["S", 0.8319, 0.8295, 0.9935], ["S", 0.8331, 0.8295, 0.1157], ["W", 0.3326, 0.4966, 0.055], ["S", 0.9988, 0.1625, 0.9935], ["S", 0.9999, 0.1621, 0.116], ["W", 0.4988, 0.8284, 0.0557], ["S", 0.166, 0.4958, 0.9942], ["S", 0.1664, 0.496, 0.1164], ["W", 0.5, 0.3304, 0.0559], ["S", 0.1673, 0.9958, 0.9933], ["S", 0.1644, 0.9942, 0.115], ["W", 0.6661, 0.6623, 0.055], ["S", 0.3336, 0.3295, 0.9941], ["S", 0.3312, 0.3294, 0.115], ["W", 0.8328, 0.9958, 0.0549], ["S", 0.4993, 0.663, 0.9941], ["S", 0.4993, 0.662, 0.1163], ["W", 0.6667, 0.1623, 0.0562], ["S", 0.333, 0.8286, 0.9945], ["S", 0.3325, 0.8288, 0.1168], ["W", 0.8327, 0.4959, 0.0552], ["S", 0.5006, 0.1638, 0.9961], ["S", 0.4981, 0.162, 0.1167], ["W", 0.9985, 0.8282, 0.0541], ["S", 0.6653, 0.495, 0.9941], ["S", 0.6664, 0.4966, 0.1166], ["W", 0.9994, 0.329, 0.0553], ["S", 0.6649, 0.9957, 0.9945], ["S", 0.6663, 0.995, 0.1166], ["O", 0.3824, 0.0905, 0.3011], ["O", 0.3383, 0.8384, 0.4412], ["Zr", 0.0523, 0.6787, 0.5849], ["O", 0.3508, 0.4994, 0.596], ["O", 0.6831, 0.9652, 0.6103], ["Al", 0.5418, 0.1764, 0.3361], ["O", 0.5906, 0.8616, 0.7673], ["Zr", 0.7204, 0.0555, 0.539], ["Al", 0.3167, 0.5611, 0.2813], ["O", 0.4708, 0.3001, 0.8628], ["O", 0.9171, 0.6611, 0.6503], ["Zr", 0.9882, 0.3005, 0.4318], ["O", 0.6915, 0.6495, 0.3474], ["O", 0.7832, 0.1373, 0.4435], ["Zr", 0.7123, 0.3887, 0.5767], ["O", 0.9207, 0.1881, 0.2683], ["Zr", 0.3591, 0.2772, 0.2845], ["O", 0.899, 0.2075, 0.5799], ["O", 0.6105, 0.4806, 0.6088], ["O", 0.4073, 0.3246, 0.6803], ["O", 0.3177, 0.9079, 0.792], ["O", 0.9274, 0.9069, 0.5955], ["O", 0.9145, 0.0376, 0.5019], ["Zr", 0.4455, 0.8936, 0.7326], ["O", 0.3951, 0.6115, 0.4772], ["O", 0.685, 0.8676, 0.2859], ["Zr", 0.2108, 0.6265, 0.4793], ["Zr", 0.0882, 0.0585, 0.5404], ["Al", 0.2306, 0.9905, 0.6516], ["O", 0.9412, 0.0543, 0.3784], ["O", 0.4211, 0.6072, 0.3408], ["O", 0.7525, 0.399, 0.4996], ["O", 0.8488, 0.6242, 0.5523], ["O", 0.7157, 0.4655, 0.4143], ["O", 0.6108, 0.5961, 0.7979], ["Al", 0.9992, 0.0155, 0.652], ["O", 0.6471, 0.1681, 0.5806], ["O", 0.4223, 0.0117, 0.8911], ["O", 0.0231, 0.6306, 0.4252], ["O", 0.9458, 0.0589, 0.8655], ["O", 0.4987, 0.2108, 0.7744], ["O", 0.635, 0.8862, 0.4843], ["Al", 0.7124, 0.5056, 0.3465], ["O", 0.2063, 0.0383, 0.3967], ["O", 0.1857, 0.5218, 0.4094], ["Zr", 0.4115, 0.0403, 0.5578], ["O", 0.5055, 0.151, 0.404], ["O", 0.1435, 0.0856, 0.3078], ["Zr", 0.8509, 0.6149, 0.4686], ["O", 0.1824, 0.2649, 0.5468], ["O", 0.2261, 0.3713, 0.2763], ["O", 0.9966, 0.6443, 0.7608], ["Zr", 0.3713, 0.1014, 0.8359], ["O", 0.4891, 0.2722, 0.5442], ["Zr", 0.5666, 0.9989, 0.4244], ["O", 0.9093, 0.0923, 0.6797], ["O", 0.084, 0.9587, 0.6953], ["O", 0.965, 0.8392, 0.4504], ["Zr", 0.5581, 0.2996, 0.4617], ["O", 0.9555, 0.4696, 0.6082], ["Zr", 0.3722, 0.3332, 0.6048], ["Zr", 0.1029, 0.3892, 0.5838], ["O", 0.7123, 0.7408, 0.6827], ["Zr", 0.6167, 0.4242, 0.8117], ["O", 0.2612, 0.8903, 0.6997], ["O", 0.4546, 0.4019, 0.4537], ["O", 0.3186, 0.3076, 0.3588], ["O", 0.7049, 0.4405, 0.7358], ["O", 0.0749, 0.2068, 0.7673], ["Zr", 0.4261, 0.7163, 0.6035], ["Zr", 0.882, 0.4902, 0.6957], ["O", 0.4096, 0.1186, 0.6329], ["O", 0.7177, 0.326, 0.6542], ["O", 0.2317, 0.1585, 0.2149], ["O", 0.9133, 0.326, 0.7101], ["O", 0.1484, 0.2654, 0.4275], ["O", 0.6382, 0.0883, 0.3412], ["O", 0.653, 0.8748, 0.3864], ["Zr", 0.708, 0.7748, 0.759], ["O", 0.5832, 0.0774, 0.6996], ["O", 0.5795, 0.3454, 0.3173], ["O", 0.4441, 0.8777, 0.5592], ["O", 0.4043, 0.6831, 0.2338], ["Zr", 0.0576, 0.5962, 0.3485], ["Al", 0.0321, 0.2596, 0.7114], ["O", 0.0533, 0.4229, 0.498], ["Zr", 0.5358, 0.2537, 0.6979], ["Al", 0.055, 0.3457, 0.2924], ["O", 0.2129, 0.6192, 0.5695], ["O", 0.2383, 0.022, 0.5054], ["O", 0.2028, 0.8835, 0.5964], ["Zr", 0.7611, 0.1466, 0.6505], ["O", 0.1321, 0.3459, 0.6555], ["O", 0.4729, 0.4233, 0.2313], ["O", 0.9142, 0.8833, 0.7784], ["Al", 0.0202, 0.0599, 0.8059], ["Zr", 0.123, 0.8676, 0.7585], ["O", 0.1727, 0.1104, 0.6181], ["O", 0.6, 0.7104, 0.5674], ["O", 0.1418, 0.5374, 0.2884], ["Zr", 0.3433, 0.4606, 0.4098], ["Zr", 0.8206, 0.9106, 0.4396], ["O", 0.9739, 0.339, 0.3556], ["Al", 0.1396, 0.148, 0.3744], ["Zr", 0.7549, 0.7007, 0.6131], ["Al", 0.6055, 0.7392, 0.3357], ["O", 0.8772, 0.5433, 0.3226], ["Zr", 0.7947, 0.0487, 0.3197], ["Al", 0.5702, 0.7033, 0.4995], ["O", 0.7081, 0.6951, 0.4679], ["O", 0.4071, 0.7514, 0.6762], ["O", 0.1674, 0.0273, 0.813], ["Al", 0.2171, 0.9842, 0.33], ["Zr", 0.1682, 0.872, 0.4404], ["O", 0.0968, 0.7256, 0.5082], ["O", 0.5522, 0.0901, 0.4924], ["O", 0.1637, 0.8122, 0.3476], ["O", 0.8077, 0.4927, 0.843], ["H", 0.1357, 0.1173, 0.2277], ["H", 0.5728, 0.4676, 0.2269], ["H", 0.2446, 0.2208, 0.1857], ["H", 0.5043, 0.7461, 0.2357], ["H", 0.8323, 0.5024, 0.8794], ["H", 0.4784, 0.0648, 0.9205], ["H", 0.9453, 0.5983, 0.7932], ["H", 0.9374, 0.1393, 0.8742]]}, "structure_after_r2scan": {"lattice_angstrom": [[10.97, 0.0, 0.0], [-5.485, 9.5, 0.0], [0.0, 0.0, 25.566]], "sites_fractional": [["W", 0.1495, 0.6801, 0.049], ["S", 0.8161, 0.3464, 0.9875], ["S", 0.8162, 0.347, 0.1105], ["W", 0.3161, 0.0129, 0.0486], ["S", 0.9828, 0.679, 0.987], ["S", 0.9824, 0.6804, 0.1099], ["W", 0.1493, 0.1794, 0.0483], ["S", 0.8156, 0.8469, 0.9869], ["S", 0.8165, 0.8462, 0.1099], ["W", 0.3162, 0.5143, 0.0489], ["S", 0.9829, 0.181, 0.9879], ["S", 0.9835, 0.1799, 0.1104], ["W", 0.4825, 0.8465, 0.049], ["S", 0.1493, 0.5135, 0.9876], ["S", 0.1498, 0.5139, 0.1106], ["W", 0.4832, 0.3468, 0.0488], ["S", 0.1502, 0.0134, 0.9866], ["S", 0.1477, 0.011, 0.1092], ["W", 0.6495, 0.6802, 0.0485], ["S", 0.3165, 0.3473, 0.9874], ["S", 0.3159, 0.3472, 0.1094], ["W", 0.8167, 0.0134, 0.0489], ["S", 0.4825, 0.6804, 0.9873], ["S", 0.4834, 0.6804, 0.1103], ["W", 0.6494, 0.1802, 0.0491], ["S", 0.3156, 0.8458, 0.9876], ["S", 0.3161, 0.8468, 0.1105], ["W", 0.816, 0.5133, 0.0487], ["S", 0.4828, 0.1808, 0.9876], ["S", 0.4824, 0.1797, 0.1103], ["W", 0.9823, 0.8461, 0.0479], ["S", 0.6493, 0.5131, 0.9872], ["S", 0.6498, 0.5139, 0.1101], ["W", 0.9831, 0.3471, 0.0492], ["S", 0.65, 0.0134, 0.988], ["S", 0.6498, 0.0133, 0.1104], ["O", 0.3884, 0.0885, 0.3018], ["O", 0.3345, 0.833, 0.4451], ["Zr", 0.0486, 0.6803, 0.5914], ["O", 0.3349, 0.499, 0.6052], ["O", 0.707, 0.9679, 0.603], ["Al", 0.55, 0.1705, 0.3349], ["O", 0.6084, 0.8649, 0.7644], ["Zr", 0.7223, 0.0601, 0.5352], ["Al", 0.3292, 0.5442, 0.2812], ["O", 0.4786, 0.3005, 0.8589], ["O", 0.8956, 0.6336, 0.6503], ["Zr", 0.9891, 0.2899, 0.4334], ["O", 0.6985, 0.6433, 0.3476], ["O", 0.7847, 0.1259, 0.4448], ["Zr", 0.6679, 0.3576, 0.575], ["O", 0.9159, 0.1822, 0.2697], ["Zr", 0.3646, 0.2758, 0.2902], ["O", 0.8969, 0.2326, 0.5814], ["O", 0.5832, 0.4608, 0.6155], ["O", 0.3976, 0.3027, 0.699], ["O", 0.3121, 0.8742, 0.7929], ["O", 0.929, 0.8718, 0.5923], ["O", 0.9166, 0.0351, 0.5052], ["Zr", 0.4567, 0.897, 0.7351], ["O", 0.3929, 0.6072, 0.4776], ["O", 0.6886, 0.8567, 0.288], ["Zr", 0.2053, 0.6223, 0.4795], ["Zr", 0.0829, 0.051, 0.5471], ["Al", 0.2339, 0.9977, 0.6541], ["O", 0.9454, 0.0494, 0.3802], ["O", 0.4234, 0.5979, 0.3457], ["O", 0.7498, 0.3877, 0.5011], ["O", 0.8266, 0.5945, 0.5569], ["O", 0.732, 0.4656, 0.4144], ["O", 0.6385, 0.6006, 0.7912], ["Al", 0.9496, 0.9414, 0.6585], ["O", 0.6287, 0.1478, 0.5818], ["O", 0.4727, 0.0175, 0.886], ["O", 0.0343, 0.63, 0.428], ["O", 0.9814, 0.0652, 0.8734], ["O", 0.5278, 0.1922, 0.7789], ["O", 0.635, 0.8787, 0.4861], ["Al", 0.7257, 0.5037, 0.3465], ["O", 0.2084, 0.032, 0.3985], ["O", 0.1823, 0.5126, 0.411], ["Zr", 0.41, 0.0343, 0.5561], ["O", 0.5082, 0.1424, 0.4023], ["O", 0.1531, 0.0832, 0.3088], ["Zr", 0.8529, 0.6079, 0.4728], ["O", 0.1785, 0.2584, 0.5556], ["O", 0.2174, 0.3509, 0.2836], ["O", 0.0056, 0.6415, 0.7572], ["Zr", 0.3958, 0.1013, 0.838], ["O", 0.4879, 0.2557, 0.5332], ["Zr", 0.5629, 0.9863, 0.4241], ["O", 0.9058, 0.0681, 0.6802], ["O", 0.0692, 0.9027, 0.6926], ["O", 0.959, 0.8277, 0.4468], ["Zr", 0.5639, 0.2983, 0.457], ["O", 0.0238, 0.5033, 0.6295], ["Zr", 0.3227, 0.3153, 0.6299], ["Zr", 0.1081, 0.3961, 0.5838], ["O", 0.7718, 0.7833, 0.6798], ["Zr", 0.6317, 0.4205, 0.8085], ["O", 0.3222, 0.9938, 0.7115], ["O", 0.4735, 0.4145, 0.4517], ["O", 0.3275, 0.2973, 0.3634], ["O", 0.7028, 0.418, 0.7339], ["O", 0.0785, 0.1957, 0.7692], ["Zr", 0.4141, 0.7126, 0.6041], ["Zr", 0.8906, 0.4769, 0.6951], ["O", 0.4052, 0.142, 0.6254], ["O", 0.7261, 0.3227, 0.6497], ["O", 0.2668, 0.1768, 0.213], ["O", 0.9143, 0.3022, 0.7069], ["O", 0.1523, 0.2596, 0.429], ["O", 0.6394, 0.0757, 0.3417], ["O", 0.6556, 0.8648, 0.3886], ["Zr", 0.7331, 0.7855, 0.7581], ["O", 0.5932, 0.0708, 0.6949], ["O", 0.5892, 0.3422, 0.3174], ["O", 0.4445, 0.8735, 0.5589], ["O", 0.3939, 0.6924, 0.2422], ["Zr", 0.0704, 0.5933, 0.3497], ["Al", 0.0303, 0.2319, 0.711], ["O", 0.0572, 0.413, 0.5009], ["Zr", 0.5328, 0.2306, 0.6991], ["Al", 0.0519, 0.3376, 0.2954], ["O", 0.2156, 0.6213, 0.5639], ["O", 0.2241, 0.0052, 0.5106], ["O", 0.2159, 0.8716, 0.6066], ["Zr", 0.7703, 0.1411, 0.6486], ["O", 0.1476, 0.3192, 0.6588], ["O", 0.4599, 0.4767, 0.2558], ["O", 0.9327, 0.8878, 0.7839], ["Al", 0.042, 0.062, 0.8118], ["Zr", 0.1374, 0.8701, 0.7619], ["O", 0.1494, 0.0886, 0.6265], ["O", 0.5845, 0.6964, 0.571], ["O", 0.149, 0.5275, 0.2912], ["Zr", 0.3455, 0.4582, 0.4118], ["Zr", 0.8209, 0.9046, 0.4424], ["O", 0.9701, 0.3284, 0.3584], ["Al", 0.1424, 0.1421, 0.3759], ["Zr", 0.7368, 0.6704, 0.6109], ["Al", 0.6079, 0.7292, 0.3381], ["O", 0.8901, 0.5407, 0.3229], ["Zr", 0.7978, 0.0388, 0.3204], ["Al", 0.5666, 0.6959, 0.502], ["O", 0.7115, 0.6909, 0.4748], ["O", 0.3944, 0.7596, 0.6772], ["O", 0.1894, 0.0287, 0.8154], ["Al", 0.2246, 0.9797, 0.3316], ["Zr", 0.1616, 0.8652, 0.4427], ["O", 0.0732, 0.7128, 0.5126], ["O", 0.5554, 0.08, 0.4908], ["O", 0.1707, 0.8084, 0.3498], ["O", 0.8195, 0.4838, 0.8407], ["H", 0.1698, 0.115, 0.2236], ["H", 0.5572, 0.5378, 0.2468], ["H", 0.2676, 0.2426, 0.1872], ["H", 0.4933, 0.7509, 0.2364], ["H", 0.8458, 0.4713, 0.8754], ["H", 0.5614, 0.0561, 0.9041], ["H", 0.9638, 0.5956, 0.7908], ["H", 0.99, 0.151, 0.8864]]}, "definitions": "The barrier for holes is the channel's valence edge less the insulator's, and that for electrons is the insulator's conduction edge less the channel's. By our own rule, the glass's valence edge passes over one filled level for every 20 anions, which in oxides usually puts it 0.2 to 0.7 eV under the highest, and with nitrogen can put it further. Its conduction edge passes over up to as many empty levels that are spread over fewer than ten atoms.", "run_times": ["r²SCAN and HSE06 on the channel in our DFT code, 2 runs (3 to 12 atoms): 22 to 28 s each on 16 vCPUs (AMD EPYC, Intel Xeon).", "melt, quench and vibrations of the glass with PET-MAD, 6 runs (114 atoms): 1,701 to 1,749 s each on 4 vCPUs (AMD EPYC).", "r²SCAN relaxation of the glass in our DFT code, 6 runs (114 atoms): 88 to 669 s each on 16 vCPUs (AMD EPYC).", "levels of the glass in our DFT code, once with HSE06 and twice with dielectric-dependent PBE0, 6 runs (114 atoms): 209 to 320 s each on 16 vCPUs (AMD EPYC).", "melt and quench of the film with PET-MAD, 16 runs (126 atoms): 695 to 2,047 s each on 4 vCPUs (AMD EPYC, Intel Xeon).", "relaxation of the sheet on the film with PET-MAD and D3, 16 runs (162 atoms): 401 to 667 s each on 4 vCPUs (AMD EPYC).", "r²SCAN+rVV10 relaxation of the stack in our DFT code, 16 runs (162 atoms): 51 to 120 s each on 16 vCPUs (AMD EPYC, Intel Xeon)."]}